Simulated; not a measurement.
{"formula": "MoS2", "space_group": "P6_3/mmc", "property": "point defect", "of": {"defect": "Nb on Mo's site"}, "method": {"name": "DD-RSH-CAM supercell at one k-point, with the atoms relaxed from where r²SCAN+rVV10 left them after a search in PBEsol, and corrected for its size, with r²SCAN+rVV10's changes of energy in a larger supercell of 114 atoms", "program": "VASP 6.6.1, with our DFT code for the band gap and the permittivities, and pydefect 0.10.1 for the correction", "known_error": "Four deep acceptors' levels were 0.4 to 1.2 eV deeper than measured; those tests had no larger supercell and no relaxation in the hybrid."}, "notes": ["Charges from +1 to −1 were calculated, in a supercell of 54 atoms whose images lie 9.5 Å apart. There, at one mean-value k-point, away from Γ, VASP relaxed nine defect structures with PBEsol, and then, with r²SCAN+rVV10, the best at each charge that the defect held. A relaxation stops, often at its first step in the second functional, once it is predicted to gain under 4 meV more in the first or 8 meV in the second, and that gain is counted. One that runs out of steps may have up to 50 meV left. The size correction (after Kumagai and Oba) uses a static permittivity of 5.8 to 14.8 by axis.", "Where Nb has a partly filled d or f shell, its levels are less sure, since its starting structures and spins are r²SCAN's, and a hybrid too can misplace such a shell.", "Only the nearest neighbours are listed, so longer bonds may be left out."], "caution": "Some of these results are doubtful; see the notes after them.", "values": {"host_band_gap_eV": 1.47, "stable_charges": [0, -1], "transition_levels": [{"charges": "0/-1", "above_valence_band_eV": null, "below_conduction_band_eV": null}]}, "structure": {"cell": {"a": 3.173, "c": 12.435}, "sites": [["Mo", "2c", "1/3", "2/3", 0.25], ["S", "4f", "1/3", "2/3", 0.6249]], "relaxed_in": "r²SCAN+rVV10", "starting_structure": "a measured one from the Crystallography Open Database"}, "ground_state": {"method": "r²SCAN+rVV10", "program": "our DFT code", "energy_above_hull_meV_per_atom": 0, "magnetic_order": "none"}, "notes_on_the_results": {"notes": ["VASP then relaxed the perfect cell and three of the defect's structures in DD-RSH-CAM, on the same lattice but without dispersion forces. The perfect cell's atoms moved by up to 0.02 Å, which gained 0.23 eV, and the defect's structures were given the same moves beforehand. The valence-band top is the perfect cell's highest level, moved by r²SCAN's step from its k-point to the true top. The gap of 1.47 eV is DD-RSH-CAM's by our DFT code on r²SCAN's structure, less the 0.01 eV by which relaxing narrowed it at the cell's k-point. DD-RSH-CAM's share of exact exchange falls from 100% at short range to 8% at long range, which is the inverse of the crystal's electronic permittivity, and is half way between at 0.3 Å. Where a band edge is made of d levels whose shell isn't full, DD-RSH-CAM's gap can be far too wide: by 1 to 3 eV in the monoxides from MnO to NiO (Liu et al., 2020, J. Phys.: Condens. Matter 32, 015502). In our tests it is 0.7 eV too wide in TiO₂, whose shell is empty, and in LiCoO₂, whose cobalt has no moment, it is 6.5 eV where HSE06 gives 4.2.", "A carrier is widely spread in the hybrid. In so small a cell its exchange with itself and the size correction then make its level too deep, so that isn't settled. In our tests such acceptors came out 0.15 to 0.35 eV deeper than measured.", "With r²SCAN+rVV10, VASP also relaxed the states that are stable or nearly so in a larger supercell, of 114 atoms whose images lie 13.8 Å apart, and corrected them likewise. That changed their energies by −0.05 eV at 0 and −0.06 eV at −1. DD-RSH-CAM wasn't run in that cell, and its energies at those charges are given the same changes.", "As the Fermi level rises through the gap, the defect's charge goes from 0 to −1. (0/−1) isn't settled, and came out 0.20 eV above the valence-band top and 1.27 eV below the conduction-band bottom. No positive state was found to be stable in the gap (though the crossing (+1/0) lies only 0.15 eV inside the valence band).", "Counting from the valence-band top, the study from r²SCAN+rVV10's energies, in HSE06's gap of 1.5 eV, has (0/−1) shallow, about 0.086 eV from the valence-band top by a hydrogen-like model.", "At a charge of 0, with one unpaired electron and 74% of the atoms' spin on seven Mo and one Nb, it has 6 S at 2.43 Å, where Mo had 6 S at 2.39 Å. At a charge of −1, it has 6 S at 2.44 Å, where Mo had 6 S at 2.39 Å.", "The defect's own relaxation in DD-RSH-CAM gained 0.00 eV at +1, 0.00 eV at 0 and 0.00 eV at −1. At a charge of 0 a carrier has a wide orbital, which in so small a cell gains up to 0.16 eV too much by exchange with itself, so it may be bound that much less.", "The following capture's numbers are only for information, and aren't settled, since its level isn't. At a charge of 0 the defect can capture an electron from the conduction-band bottom, which frees 1.27 eV. The atoms then move, by 0.7 amu^½ Å in mass-weighted distance, and give 0.01 eV to phonons, so the emission peaks at 1.26 eV. They relax too little within the cell for the phonons' energy to be told from noise, but by a classical estimate the band is 0.05 eV wide at half its height at 300 K. The two states' parabolas cross 39.4 eV up, which is the classical barrier to capture without light. Any error in DD-RSH-CAM's gap passes into these energies.", "The remaining notes are on the crystal's structure and ground state.", "At its size, the gap in r²SCAN+rVV10 is typically 20 to 40% too narrow, by our tests, and can be under half the real one."]}, "run_times": {"this_property": ["Our DFT code, r²SCAN DFPT permittivity and Born charges with their ground state (6 atoms, 243 k-points, 243-point k-mesh for the density and further k-points of its own for the field's response): 32 s on 4 vCPUs (Intel Xeon).", "Our DFT code, RPA@r²SCAN dielectric matrix at one q-point with its ground state (6 atoms, 9 k-points, 973 empty bands, 150 eV screening cutoff): 5 s on 16 vCPUs (AMD EPYC).", "Our DFT code, DD-RSH-CAM single point (6 atoms, 243 k-points): 16 s on 16 vCPUs (AMD EPYC).", "Our DFT code, DD-RSH-CAM's screened stand-in single point with band energies (6 atoms, 243 k-points, bands at 4 k-points): 43 s on 16 vCPUs (AMD EPYC).", "Our DFT code, r²SCAN single point, 2 runs (6 atoms): 4 s (98 k-points) and 9 s (432 k-points) on 4 vCPUs (Intel Xeon).", "Our DFT code, r²SCAN single point with band energies, 4 runs (6 atoms): from 7 s (98 k-points, bands at 8 k-points) to 11 s (98 k-points, bands at 79 k-points) on 4 vCPUs (Intel Xeon), summing to 34 s.", "Our DFT code, HSE06 single point with band energies (6 atoms, 243 k-points, bands at 4 k-points): 47 s on 16 vCPUs (Intel Xeon).", "Our DFT code, r²SCAN DFPT Γ-point phonons, permittivity and Born charges with their ground state (6 atoms, 243 k-points, 243-point k-mesh for the density and further k-points of its own for the field's response): 12 s on 16 vCPUs (Intel Xeon).", "pydefect, finite-size charge corrections, 14 runs: 2 to 3 s each on 4 vCPUs, summing to 33 s.", "Its runs, timed or not, include those on the perfect crystal, and the semilocal search for the defect's structures."]}}